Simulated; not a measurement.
{"material": "Sr₀.₅Pb₀.₅Sn₀.₂₅Ti₀.₇₅O₃/La₀.₅Y₀.₅ScO₃ on La₀.₅Y₀.₅ScO₃(001)", "family": "junctions of perovskite oxides", "design": {"substrate": "La0.5Y0.5ScO3", "face": "001", "first": "Sr0.5Pb0.5Sn0.25Ti0.75O3", "second": "La0.5Y0.5ScO3"}, "junction": "Sr₀.₅Pb₀.₅Sn₀.₂₅Ti₀.₇₅O₃/La₀.₅Y₀.₅ScO₃ on La₀.₅Y₀.₅ScO₃(001)", "structure": "perovskite", "substrate": "La₀.₅Y₀.₅ScO₃", "face": "(001)", "method": {"program": "dft", "version": "0.2.0 for most permittivities and relaxations of superlattices", "settings": "PAW at 520 eV. Each layer is relaxed in r²SCAN as a strained bulk crystal. Its band edges are those of a dielectric-dependent hybrid, which is PBE0 with its share of exact exchange set once to the inverse of the layer's electronic permittivity in r²SCAN. r²SCAN adds the shifts from a finer k-mesh and from spin–orbit coupling. The potentials at the atoms of an r²SCAN superlattice line up the two layers, whose middles are held while the interfaces relax, and the barriers are the mean of its two interfaces'."}, "check_against_measurements": {"summary": "The barrier for holes was compared with five measured junctions (Schafranek et al., 2011; Treske et al., 2015; Baniecki et al., 2017; Kim et al., 2019; Hoffmann et al., 2026), which are too few for a verdict. Two of the five are photoemission values that their authors think 0.3 and 0.4 eV too small, and two more junctions were left out since laboratories disagree. Its mean error was 0.58 eV in a value, more than the measured values' mean size of 0.34 eV, and 0.43 eV in a change between two junctions, which beats predicting no change (0.73 eV) only through one of the five. Two barriers calculated as 1.1 eV were measured as 0.16 and 0.30 eV, and one calculated as −0.54 eV as 0.15 eV. HSE06, which hadn't been chosen beforehand, did better on the same five, with 0.37 eV in a value and 0.16 eV in a change. The barrier for electrons did worse than predicting no change, with a mean error of 1.2 eV on six junctions, whose values were derived from valence offsets and gaps, or from tunnelling fits that their authors call underestimates (Kim et al., 2017 and 2019; Cho et al., 2021). Alloys and the gaps are unchecked.", "properties": {"barrier for holes": {"bar": "missed, with too few cases, an error in a change of 0.43 eV, against a bar of 0.35 and 0.73 for predicting no change, and an error in a value of 0.58 eV, against a bar of 0.17", "least_change_taken_as_resolved": "0.75 eV"}}, "failed": {"barrier for electrons": "an error in a change of 0.83 eV, against a bar of 0.13 and 0.27 for predicting no change"}}, "warnings": "An alloy is one small ordered cell, the interfaces are undoped, and the atoms don't vibrate. Whether a layer could be grown, or would relax its strain, separate or take another structure, is untested. Each bulk layer keeps a centre of inversion, so a ferroelectric is calculated unpolarised. The superlattice's free planes can polarise. In five junctions with a titanate, barring their moves in the plane changed the r²SCAN line-up by up to 0.05 eV. Relaxed in the DFT code's r²SCAN, eleven alloys' lattice constants lay from 0.1% below to 0.8% above the interpolated ones, so an alloy's strains can be out by that much. Two B cations in equal amounts are in rock-salt order, whose gap may be far from a random alloy's. The layers share an AO plane at one interface and a BO₂ plane at the other, and the barriers are the mean of the two. Those planes leave no charge even where the cations' valences differ, so any electron gas is left out.", "definitions": "The barrier for electrons is the second layer's conduction edge less the first's, and that for holes is the first's valence edge less the second's. Of the four methods, the last is the result, and the only one that the check against measurements speaks of. The substrate only sets the lattice in the plane. Strain is positive under tension, against a lattice that in an alloy is interpolated linearly between calculated ones.", "barriers_from_the_first_layer_into_the_second_eV": {"r²SCAN": {"electrons": 2.369, "holes": 0.304}, "HSE06": {"electrons": 2.555, "holes": 0.568}, "dielectric-dependent hybrid": {"electrons": 2.713, "holes": 0.79}, "that hybrid with spin–orbit coupling": {"electrons": 2.735, "holes": 0.783}}, "calculated_alignment": "straddling (type I)", "layers": [{"material": "Sr₀.₅Pb₀.₅Sn₀.₂₅Ti₀.₇₅O₃", "is_an_ordered_model_of_an_alloy": true, "strains_along_the_cell_vectors_in_the_plane_percent": [1.07, 1.07], "principal_strains_in_the_plane_percent": [1.07, 1.07], "strain_along_the_growth_percent": -0.91, "mean_bonds_A": {"Sn–O": 2.049, "Ti–O": 1.978}, "mean_B_O_B_angles_degrees": {"in the plane": 169.6, "across the plane": 166.4}, "electronic_permittivity_r2scan": 5.91, "share_of_exact_exchange": 0.169, "orbitals_of_the_edges_r2scan": {"valence": {"O 2p": 0.732, "Pb 6s": 0.258, "Pb 6p": 0.006}, "conduction": {"Ti 3d": 0.993}}, "gap_eV": {"r²SCAN": 1.889, "HSE06": 2.739, "dielectric-dependent hybrid": 2.822, "that hybrid with spin–orbit coupling": 2.795}, "structure_before_relaxing_A": {"symbols": ["O", "O", "O", "O", "O", "O", "O", "O", "O", "O", "O", "O", "Sn", "Ti", "Ti", "Ti", "Sr", "Pb", "Sr", "Pb"], "cell": [[5.653, 0.0, 0.0], [0.0, 5.653, 0.0], [0.0, 0.0, 7.859519]], "positions": [[1.271925, 1.554575, -0.19648], [4.098425, 1.271925, 0.19648], [1.554575, 4.381075, -0.19648], [4.381075, 4.098425, 0.19648], [0.282661, 0.0, 1.96488], [2.543839, 2.8265, 1.96488], [1.271925, 1.554575, 4.12624], [4.098425, 1.271925, 3.733279], [1.554575, 4.381075, 4.12624], [4.381075, 4.098425, 3.733279], [-0.282661, 0.0, 5.894639], [3.109161, 2.8265, 5.894639], [0.0, 0.0, 0.0], [2.8265, 2.8265, 0.0], [0.0, 0.0, 3.92976], [2.8265, 2.8265, 3.92976], [2.8265, 0.0, 1.96488], [0.0, 2.8265, 1.96488], [2.8265, 0.0, 5.894639], [0.0, 2.8265, 5.894639]]}, "structure_after_relaxing_A": {"symbols": ["O", "O", "O", "O", "O", "O", "O", "O", "O", "O", "O", "O", "Sn", "Ti", "Ti", "Ti", "Sr", "Pb", "Sr", "Pb"], "cell": [[5.653, 0.0, 0.0], [-0.0, 5.653, 0.0], [-0.002716, -0.0056, 7.838271]], "positions": [[1.443898, 1.441831, 7.637448], [4.163779, 1.404668, 0.185865], [1.486505, 4.242731, 7.652406], [4.206387, 4.205569, 0.200823], [0.253895, 0.005994, 2.017969], [2.614066, 2.81937, 1.97702], [1.424695, 1.399028, 4.090504], [4.224722, 1.398344, 3.757755], [1.425562, 4.249055, 4.080516], [4.225589, 4.248372, 3.747767], [5.396389, -0.011594, 5.820303], [3.036218, 2.828029, 5.861251], [-0.0, 0.0, -0.0], [2.8265, 2.8265, -0.0], [-0.001358, -0.0028, 3.919136], [2.825142, 2.8237, 3.919136], [2.821588, -0.006366, 1.99098], [-0.0746, 2.824287, 2.009782], [2.828696, 0.000766, 5.847291], [0.071884, 2.823112, 5.82849]]}}, {"material": "La₀.₅Y₀.₅ScO₃", "is_an_ordered_model_of_an_alloy": true, "strains_along_the_cell_vectors_in_the_plane_percent": [0.0, 0.0], "principal_strains_in_the_plane_percent": [0.0, 0.0], "strain_along_the_growth_percent": 0.28, "mean_bonds_A": {"Sc–O": 2.104}, "mean_B_O_B_angles_degrees": {"in the plane": 145.0, "across the plane": 142.2}, "electronic_permittivity_r2scan": 4.5, "share_of_exact_exchange": 0.222, "orbitals_of_the_edges_r2scan": {"valence": {"O 2p": 0.952, "La 5p": 0.012, "La 5d": 0.012, "Y 4d": 0.015}, "conduction": {"O 2p": 0.038, "Sc 3d": 0.688, "La 5d": 0.098, "La 4f": 0.153, "Y 4d": 0.023}}, "gap_eV": {"r²SCAN": 4.562, "HSE06": 5.861, "dielectric-dependent hybrid": 6.325, "that hybrid with spin–orbit coupling": 6.313}, "structure_before_relaxing_A": {"symbols": ["O", "O", "O", "O", "O", "O", "O", "O", "O", "O", "O", "O", "Sc", "Sc", "Sc", "Sc", "La", "Y", "La", "Y"], "cell": [[5.653, 0.0, 0.0], [0.0, 5.653, 0.0], [0.0, 0.0, 7.995]], "positions": [[1.271925, 1.554575, -0.199864], [4.098425, 1.271925, 0.199864], [1.554575, 4.381075, -0.199864], [4.381075, 4.098425, 0.199864], [0.282666, 0.0, 1.99875], [2.543834, 2.8265, 1.99875], [1.271925, 1.554575, 4.197364], [4.098425, 1.271925, 3.797636], [1.554575, 4.381075, 4.197364], [4.381075, 4.098425, 3.797636], [-0.282666, 0.0, 5.99625], [3.109166, 2.8265, 5.99625], [0.0, 0.0, 0.0], [2.8265, 2.8265, 0.0], [0.0, 0.0, 3.9975], [2.8265, 2.8265, 3.9975], [2.8265, 0.0, 1.99875], [0.0, 2.8265, 1.99875], [2.8265, 0.0, 5.99625], [0.0, 2.8265, 5.99625]]}, "structure_after_relaxing_A": {"symbols": ["O", "O", "O", "O", "O", "O", "O", "O", "O", "O", "O", "O", "Sc", "Sc", "Sc", "Sc", "La", "Y", "La", "Y"], "cell": [[5.653, 0.0, 0.0], [0.0, 5.653, 0.0], [0.0, 0.0, 8.017185]], "positions": [[1.106468, 1.728675, 7.497198], [3.967529, 1.140489, 0.43482], [1.685471, 4.512511, 7.582365], [4.546532, 3.924325, 0.519987], [0.558162, 0.320063, 2.004296], [2.11517, 2.987919, 2.004296], [1.106468, 1.728675, 4.52858], [3.967529, 1.140489, 3.573772], [1.685471, 4.512511, 4.443413], [4.546532, 3.924325, 3.488605], [5.094838, -0.320063, 6.012889], [3.53783, 2.665081, 6.012889], [-0.0, -0.0, 0.0], [2.8265, 2.8265, 0.0], [-0.0, -0.0, 4.008592], [2.8265, 2.8265, 4.008592], [2.876827, -0.260937, 2.004296], [-0.089984, 2.540312, 2.004296], [2.776173, 0.260937, 6.012889], [0.089984, 3.112688, 6.012889]]}}], "superlattice": {"thicknesses_A": {"La₀.₅Y₀.₅ScO₃": 22.0, "Sr₀.₅Pb₀.₅Sn₀.₂₅Ti₀.₇₅O₃": 25.5}, "atoms_held": [1, 3, 6, 8, 11, 14, 17, 20, 23, 26, 29, 31, 34, 36, 39, 42, 45, 48, 51, 53, 56, 59, 63, 66, 70, 73, 76, 79, 82, 85, 89, 92, 95, 98, 102, 105, 108, 111, 115, 118], "structure_before_relaxing_A": {"symbols": ["O", "O", "O", "O", "O", "O", "O", "O", "O", "O", "O", "O", "O", "O", "O", "O", "O", "O", "O", "O", "O", "O", "O", "O", "O", "O", "O", "O", "O", "O", "O", "O", "O", "Sc", "Sc", "Sc", "Sc", "Sc", "Sc", "Sc", "Sc", "Sc", "Sc", "Sc", "La", "La", "La", "Y", "Y", "Y", "La", "La", "Y", "Y", "Y", "O", "O", "O", "O", "O", "O", "O", "O", "O", "O", "O", "O", "O", "O", "O", "O", "O", "O", "O", "O", "O", "O", "O", "O", "O", "O", "O", "O", "O", "O", "O", "O", "O", "O", "O", "O", "O", "O", "O", "Sn", "Sn", "Sn", "Ti", "Ti", "Ti", "Ti", "Ti", "Ti", "Ti", "Ti", "Ti", "Ti", "Sr", "Sr", "Sr", "Pb", "Pb", "Pb", "Sr", "Sr", "Sr", "Sr", "Pb", "Pb", "Pb"], "cell": [[5.653, 0.0, 0.0], [0.0, 5.653, 0.0], [-0.008827, -0.0182, 47.521639]], "positions": [[1.097641, 1.710475, 47.001653], [1.106468, 1.728675, 7.497198], [1.106468, 1.728675, 15.514383], [3.967529, 1.140489, 8.452005], [3.967529, 1.140489, 16.46919], [1.676644, 4.494311, 47.08682], [1.685471, 4.512511, 7.582365], [1.685471, 4.512511, 15.59955], [4.546532, 3.924325, 8.537172], [4.546532, 3.924325, 16.554357], [0.558162, 0.320063, 2.004296], [0.558162, 0.320063, 10.021481], [0.558162, 0.320063, 18.038666], [2.11517, 2.987919, 2.004296], [2.11517, 2.987919, 10.021481], [2.11517, 2.987919, 18.038666], [1.106468, 1.728675, 4.52858], [1.106468, 1.728675, 12.545765], [1.106468, 1.728675, 20.56295], [3.967529, 1.140489, 3.573772], [3.967529, 1.140489, 11.590957], [3.967529, 1.140489, 19.608142], [1.685471, 4.512511, 4.443413], [1.685471, 4.512511, 12.460598], [1.685471, 4.512511, 20.477783], [4.546532, 3.924325, 3.488605], [4.546532, 3.924325, 11.50579], [4.546532, 3.924325, 19.522975], [5.094838, 5.332937, 6.012889], [5.094838, 5.332937, 14.030074], [3.53783, 2.665081, 6.012889], [3.53783, 2.665081, 14.030074], [3.53783, 2.665081, 22.047259], [-0.0, -0.0, 0.0], [-0.0, -0.0, 8.017185], [-0.0, -0.0, 16.03437], [2.8265, 2.8265, 8.017185], [2.8265, 2.8265, 16.03437], [-0.0, -0.0, 4.008592], [-0.0, -0.0, 12.025777], [-0.0, -0.0, 20.042962], [2.8265, 2.8265, 4.008592], [2.8265, 2.8265, 12.025777], [2.8265, 2.8265, 20.042962], [2.876827, 5.392063, 2.004296], [2.876827, 5.392063, 10.021481], [2.876827, 5.392063, 18.038666], [5.563016, 2.540312, 2.004296], [5.563016, 2.540312, 10.021481], [5.563016, 2.540312, 18.038666], [2.776173, 0.260937, 6.012889], [2.776173, 0.260937, 14.030074], [0.089984, 3.112688, 6.012889], [0.089984, 3.112688, 14.030074], [0.089984, 3.112688, 22.047259], [1.445935, 1.446031, 23.806003], [1.443219, 1.440431, 31.644274], [1.440503, 1.434831, 39.482545], [4.1631, 1.403268, 24.192691], [4.160384, 1.397668, 32.030962], [4.157668, 1.392068, 39.869233], [4.163779, 1.404668, 0.185865], [1.488542, 4.246931, 23.820961], [1.485826, 4.241331, 31.659232], [1.48311, 4.235731, 39.497503], [4.205708, 4.204169, 24.207649], [4.202992, 4.198569, 32.04592], [4.200276, 4.192969, 39.884191], [4.206387, 4.205569, 0.200823], [0.253216, 0.004594, 26.024795], [0.2505, -0.001006, 33.863066], [0.247784, -0.006606, 41.701337], [2.613387, 2.81797, 25.983846], [2.610671, 2.81237, 33.822117], [2.607955, 2.80677, 41.660388], [1.424016, 1.397628, 28.09733], [1.4213, 1.392028, 35.935601], [1.418584, 1.386428, 43.773872], [4.224043, 1.396944, 27.764581], [4.221327, 1.391344, 35.602852], [4.218611, 1.385744, 43.441123], [1.424883, 4.247655, 28.087342], [1.422167, 4.242055, 35.925613], [1.419451, 4.236455, 43.763884], [4.22491, 4.246972, 27.754593], [4.222194, 4.241372, 35.592864], [4.219478, 4.235772, 43.431135], [5.398426, -0.007394, 21.988858], [5.39571, 5.640006, 29.827129], [5.392994, 5.634406, 37.6654], [5.390278, 5.628806, 45.503671], [3.035539, 2.826629, 29.868077], [3.032823, 2.821029, 37.706348], [3.030107, 2.815429, 45.544619], [-0.000679, -0.0014, 24.006826], [-0.003395, -0.007, 31.845097], [-0.006111, -0.0126, 39.683368], [2.825821, 2.8251, 24.006826], [2.823105, 2.8195, 31.845097], [2.820389, 2.8139, 39.683368], [2.8265, 2.8265, -0.0], [-0.002037, -0.0042, 27.925962], [-0.004753, -0.0098, 35.764233], [-0.007469, -0.0154, 43.602504], [2.824463, 2.8223, 27.925962], [2.821747, 2.8167, 35.764233], [2.819031, 2.8111, 43.602504], [2.820909, -0.007766, 25.997806], [2.818193, 5.639634, 33.836077], [2.815477, 5.634034, 41.674348], [5.577721, 2.822887, 26.016608], [5.575005, 2.817287, 33.854879], [5.572289, 2.811687, 41.69315], [2.830733, 0.004966, 22.015846], [2.828017, -0.000634, 29.854117], [2.825301, -0.006234, 37.692388], [2.822585, -0.011834, 45.530659], [0.071205, 2.821712, 29.835316], [0.068489, 2.816112, 37.673587], [0.065773, 2.810512, 45.511858]]}, "structure_after_relaxing_A": {"symbols": ["O", "O", "O", "O", "O", "O", "O", "O", "O", "O", "O", "O", "O", "O", "O", "O", "O", "O", "O", "O", "O", "O", "O", "O", "O", "O", "O", "O", "O", "O", "O", "O", "O", "Sc", "Sc", "Sc", "Sc", "Sc", "Sc", "Sc", "Sc", "Sc", "Sc", "Sc", "La", "La", "La", "Y", "Y", "Y", "La", "La", "Y", "Y", "Y", "O", "O", "O", "O", "O", "O", "O", "O", "O", "O", "O", "O", "O", "O", "O", "O", "O", "O", "O", "O", "O", "O", "O", "O", "O", "O", "O", "O", "O", "O", "O", "O", "O", "O", "O", "O", "O", "O", "O", "Sn", "Sn", "Sn", "Ti", "Ti", "Ti", "Ti", "Ti", "Ti", "Ti", "Ti", "Ti", "Ti", "Sr", "Sr", "Sr", "Pb", "Pb", "Pb", "Sr", "Sr", "Sr", "Sr", "Pb", "Pb", "Pb"], "cell": [[5.653, 0.0, 0.0], [0.0, 5.653, 0.0], [-0.008827, -0.0182, 47.521639]], "positions": [[1.266733, 1.652165, 47.346651], [1.106468, 1.728675, 7.497198], [1.108861, 1.724266, 15.502481], [3.967529, 1.140489, 8.452005], [3.960301, 1.138703, 16.468397], [1.763241, 4.454535, 47.369239], [1.685471, 4.512511, 7.582365], [1.678941, 4.510265, 15.595982], [4.546532, 3.924325, 8.537172], [4.536832, 3.931171, 16.581099], [0.508509, 0.278454, 2.024378], [0.558162, 0.320063, 10.021481], [0.55728, 0.327142, 18.031218], [2.194042, 2.937793, 1.983625], [2.11517, 2.987919, 10.021481], [2.109738, 2.98449, 18.032583], [1.118461, 1.727022, 4.516899], [1.106468, 1.728675, 12.545765], [1.058454, 1.753259, 20.517417], [3.97693, 1.137116, 3.57429], [3.967529, 1.140489, 11.590957], [3.969639, 1.172879, 19.592222], [1.708528, 4.517631, 4.413492], [1.685471, 4.512511, 12.460598], [1.604904, 4.453638, 20.450314], [4.569346, 3.907881, 3.472981], [4.546532, 3.924325, 11.50579], [4.519932, 3.932486, 19.582396], [5.097536, 5.323064, 6.012323], [5.094838, 5.332937, 14.030074], [3.544108, 2.662287, 6.010382], [3.53783, 2.665081, 14.030074], [3.428987, 2.779142, 22.108675], [0.04145, -0.09342, 0.043196], [0.0, 0.0, 8.017185], [-0.002765, 0.005679, 16.03395], [2.8265, 2.8265, 8.017185], [2.820904, 2.82692, 16.036342], [-0.003668, -0.011191, 4.015166], [0.0, 0.0, 12.025777], [0.005181, 0.018753, 20.02101], [2.853617, 2.829824, 4.005429], [2.8265, 2.8265, 12.025777], [2.780751, 2.819322, 20.028025], [2.868162, 5.423694, 1.975322], [2.876827, 5.392063, 10.021481], [2.874591, 5.396878, 18.046804], [5.564787, 2.515602, 1.968131], [5.563016, 2.540312, 10.021481], [5.545542, 2.54957, 18.074409], [2.774395, 0.260786, 6.006924], [2.776173, 0.260937, 14.030074], [0.095471, 3.102855, 6.006673], [0.089984, 3.112688, 14.030074], [0.111961, 3.151504, 21.95349], [1.139223, 1.707496, 23.584416], [1.443219, 1.440431, 31.644274], [1.435941, 1.442344, 39.495707], [3.928182, 1.248751, 24.243755], [4.160384, 1.397668, 32.030962], [4.164102, 1.418755, 39.873738], [4.049474, 1.314108, 0.416581], [1.523793, 4.334243, 23.677927], [1.485826, 4.241331, 31.659232], [1.468198, 4.240751, 39.497252], [4.306656, 4.084796, 24.29763], [4.202992, 4.198569, 32.04592], [4.164198, 4.227186, 39.856972], [4.436252, 3.974027, 0.500543], [0.277434, 0.07482, 25.977312], [0.2505, -0.001006, 33.863066], [0.228465, 0.133835, 41.710828], [2.527706, 2.837439, 25.979718], [2.610671, 2.81237, 33.822117], [2.600706, 2.859405, 41.666398], [1.358, 1.402924, 28.098821], [1.4213, 1.392028, 35.935601], [1.426734, 1.484832, 43.784473], [4.148517, 1.37486, 27.772519], [4.221327, 1.391344, 35.602852], [4.188082, 1.481046, 43.432377], [1.383106, 4.287258, 28.068978], [1.422167, 4.242055, 35.925613], [1.42104, 4.331402, 43.764324], [4.193529, 4.233487, 27.762691], [4.222194, 4.241372, 35.592864], [4.200263, 4.328991, 43.476942], [5.174966, -0.266929, 22.033009], [5.392437, 5.653149, 29.824203], [5.392994, 5.634406, 37.6654], [5.374324, 5.799711, 45.512698], [2.950328, 2.830317, 29.86142], [3.032823, 2.821029, 37.706348], [3.071985, 2.801525, 45.607454], [-0.044493, 0.064502, 23.96942], [-0.003395, -0.007, 31.845097], [-0.012474, -0.02282, 39.68934], [2.933332, 2.87183, 23.949799], [2.823105, 2.8195, 31.845097], [2.826436, 2.827259, 39.68224], [2.753449, 2.802585, 0.024888], [0.102192, -0.019278, 27.940387], [-0.004753, -0.0098, 35.764233], [-0.024883, -0.160962, 43.640957], [2.984313, 2.799193, 27.900889], [2.821747, 2.8167, 35.764233], [2.801024, 2.739771, 43.598395], [2.850628, -0.082805, 26.038944], [2.818193, 5.639634, 33.836077], [2.800268, 5.592349, 41.665802], [5.794538, 2.773206, 25.999997], [5.575005, 2.817287, 33.854879], [5.60203, 2.642847, 41.690142], [2.759538, 0.221856, 22.029214], [2.869856, -0.008922, 29.855191], [2.825301, -0.006234, 37.692388], [2.821441, 0.002151, 45.493157], [0.211541, 2.805929, 29.846211], [0.068489, 2.816112, 37.673587], [-0.030339, 2.619374, 45.538675]]}}, "run_times": ["r²SCAN relaxation of a strained layer in the DFT code, 4 runs (20 atoms): 39 to 109 s each on 16 vCPUs (AMD EPYC, Intel Xeon).", "r²SCAN bands and permittivity of a strained layer in the DFT code, 2 runs (20 atoms): 88 to 137 s each on 16 vCPUs (AMD EPYC).", "r²SCAN, HSE06, dielectric-dependent hybrid and spin–orbit levels of a strained layer in the DFT code, 2 runs (20 atoms): 155 to 233 s each on 16 vCPUs (AMD EPYC, Intel Xeon).", "r²SCAN relaxation of the superlattice (120 atoms): 433 s on 16 vCPUs (Intel Xeon)."]}